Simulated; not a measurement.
{"formula": "HfAu2", "space_group": "I4/mmm", "property": "relaxed structure and ground state", "method": {"name": "PBEsol", "program": "VASP 6.6.1", "in_general": "The crystal is relaxed with density functional theory in VASP, a plane-wave PAW code, using PBEsol, a GGA functional, with spin. DFT starts from a learned potential's guess (PET-MAD or PET-OMat) where that lies near the starting structure, and from the starting structure too where the guess goes far. A few collinear magnetic orders are tried wherever a moment survives, and the relaxation keeps the starting symmetry unless such an order lowers it. All this is at 0 K, for perfectly ordered crystals, without zero-point energy, spin–orbit coupling, a Hubbard U or long-range dispersion forces. VASP gives the energies, forces and stresses, and our own optimiser moves the atoms and the cell, with the stress corrected for the finite cutoff."}, "values": {"volume_Å3_per_atom": 17.91, "density_g_per_cm3": 17.69, "formation_energy_eV_per_atom": -0.614, "band_gap_eV": 0.0, "magnetic_order": "none"}, "structure": {"cell": {"a": 3.523, "c": 8.659}, "sites": [["Hf", "2a", 0, 0, 0], ["Au", "4e", 0, 0, 0.3323]], "relaxed_in": "PBEsol", "starting_structure": "a calculated one from the Materials Project", "before_relaxation": {"space_group": "I4/mmm", "cell": {"a": 3.546, "c": 8.713}, "sites": [["Hf", "2a", 0, 0, 0], ["Au", "4e", 0, 0, 0.3326]]}}, "notes_on_the_results": {"notes": ["Relaxed HfAu₂: space group I4/mmm, 3 atoms in the primitive cell, 17.91 Å³ per atom, 17.69 g/cm³", "Neighbours: Hf has 10 Au at 2.88 Å and 4 Hf at 3.52 Å. Au has 5 Au (4 at 2.87 and 1 at 2.90 Å) and 5 Hf at 2.88 Å.", "Formation energy: −0.614 eV per atom, from hcp Hf (space group P6_3/mmc) and fcc Au (space group Fm-3m).", "Magnetism: no moments. No lower state came from starting with parallel spins.", "Band gap (PBEsol): none, so it is a metal. The density of states at the Fermi level, averaged over about 0.1 eV, is 0.52 per eV per atom."]}, "run_times": {"this_calculation": ["VASP, PBEsol single point, 3 runs (3 atoms, light settings): from 11 s (512 k-points) to 27 s (512 k-points, spin-polarised) on 16 vCPUs, summing to 53 s.", "The learned potential PET-OMat, finite-difference Hessian to precondition DFT's relaxation, 2 runs (3 atoms): 7 to 9 s each on 4 vCPUs (Intel Xeon).", "VASP, PBEsol relaxation, 2 runs (3 atoms, 3 steps): 35 s (400 k-points) and 74 s (2,025 k-points) on 16 vCPUs (Intel Xeon).", "VASP, PBEsol single point with band energies (3 atoms, 864 k-points, bands at 184 k-points): 35 s on 16 vCPUs (AMD EPYC).", "Together these used 54 vCPU-minutes."]}}